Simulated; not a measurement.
{"formula": "AgIn4AlTe8", "space_group": "P-42m", "property": "infrared spectrum", "method": {"name": "r²SCAN+rVV10, from the harmonic vibrations at Γ and the Born charges, with the response to a field in r²SCAN", "program": "dft", "known_error": "In our tests of r²SCAN on 200 measured infrared and Raman lines of 41 crystals, half of the frequencies were within 1.6% and nine in ten within 7%, soft ones worst, but no intensity was compared with a measurement."}, "notes": ["By symmetry, the optical modes are 5A1 + 3B1, seen in Raman spectra alone; 6B2 + 11E, seen in both Raman and infrared spectra; and 3A2, seen in neither.", "Only a few kinds of bond are examined in naming a mode's motion, so it may also stretch others.", "The lines are at their harmonic, transverse frequencies. Stability away from Γ wasn't calculated. Intensities are areas, averaged over directions and for a mole of the formula as it's written. A relative one has the largest as 100, and is null where symmetry forbids the line. Brackets give the direction of the field that is absorbed. Only the main shares of the kinetic energy are given.", "The values leave out spin–orbit coupling.", "The remaining notes are on the crystal's structure and ground state.", "r²SCAN+rVV10 puts Cu's and Ag's filled d levels too high, so such a compound's gap is typically 0.6 to 1.1 eV too narrow, and can close.", "With spin–orbit coupling a gap in r²SCAN+rVV10 is usually too narrow, so it needn't be nearer the real one than the gap without."], "caution": "Some of these results are doubtful; see the notes after them.", "structure": {"cell": {"a": 6.226, "c": 12.391}, "sites": [["Ag", "1a", 0, 0, 0], ["In", "4m", 0, 0.5, 0.2494], ["Al", "1b", 0.5, 0.5, 0.5], ["Te", "4n", 0.2373, 0.2373, 0.3963], ["Te", "4n", 0.2709, 0.2709, 0.8852]], "relaxed_in": "r²SCAN+rVV10", "starting_structure": "a calculated one, made by putting other elements into a structure from the Materials Project or the Crystallography Open Database and relaxing it with the learned potential PET-OMat"}, "values": {"infrared_active_lines": 17, "strongest_line_cm-1": 312, "its_intensity_km_per_mol": 428, "total_intensity_km_per_mol": 2170, "highest_polar_longitudinal_frequency_cm-1": 317, "lines": [{"frequency_cm-1": 30, "symmetry": "E (⊥ c)", "relative_intensity": 1, "raman_active": true, "kinetic_energy": "Te 55%, Ag 33%"}, {"frequency_cm-1": 37, "symmetry": "E (⊥ c)", "relative_intensity": 0, "raman_active": true, "kinetic_energy": "In 53%, Te 47%"}, {"frequency_cm-1": 41, "symmetry": "A2", "relative_intensity": null, "raman_active": false, "kinetic_energy": "In 51%, Te 49%"}, {"frequency_cm-1": 44, "symmetry": "B2 (∥ c)", "relative_intensity": 2, "raman_active": true, "kinetic_energy": "Ag 57%, Te 42%"}, {"frequency_cm-1": 54, "symmetry": "E (⊥ c)", "relative_intensity": 5, "raman_active": true, "kinetic_energy": "Te 70%, In 24%"}, {"frequency_cm-1": 55, "symmetry": "B1", "relative_intensity": null, "raman_active": true, "kinetic_energy": "In 58%, Te 42%"}, {"frequency_cm-1": 55, "symmetry": "A1", "relative_intensity": null, "raman_active": true, "kinetic_energy": "Te 67%, In 33%"}, {"frequency_cm-1": 60, "symmetry": "E (⊥ c)", "relative_intensity": 4, "raman_active": true, "kinetic_energy": "Te 70%, In 29%"}, {"frequency_cm-1": 66, "symmetry": "E (⊥ c)", "relative_intensity": 0, "raman_active": true, "kinetic_energy": "Te 57%, In 38%"}, {"frequency_cm-1": 87, "symmetry": "B2 (∥ c)", "relative_intensity": 0, "raman_active": true, "kinetic_energy": "Te 90%"}, {"frequency_cm-1": 99, "symmetry": "A1", "relative_intensity": null, "raman_active": true, "kinetic_energy": "Te 100%"}, {"frequency_cm-1": 105, "symmetry": "B2 (∥ c)", "relative_intensity": 3, "raman_active": true, "kinetic_energy": "Te 89%"}, {"frequency_cm-1": 118, "symmetry": "A1", "relative_intensity": null, "raman_active": true, "kinetic_energy": "Te 98%"}, {"frequency_cm-1": 124, "symmetry": "E (⊥ c)", "relative_intensity": 29, "raman_active": true, "kinetic_energy": "Ag 53%, Te 39%"}, {"frequency_cm-1": 125, "symmetry": "B2 (∥ c)", "relative_intensity": 0, "raman_active": true, "kinetic_energy": "Te 74%, Ag 25%"}, {"frequency_cm-1": 125, "symmetry": "A2", "relative_intensity": null, "raman_active": false, "kinetic_energy": "Te 97%", "motion": "stretches In–Te"}, {"frequency_cm-1": 135, "symmetry": "A1", "relative_intensity": null, "raman_active": true, "kinetic_energy": "Te 100%"}, {"frequency_cm-1": 137, "symmetry": "B1", "relative_intensity": null, "raman_active": true, "kinetic_energy": "Te 100%", "motion": "stretches In–Te"}, {"frequency_cm-1": 139, "symmetry": "E (⊥ c)", "relative_intensity": 65, "raman_active": true, "kinetic_energy": "Te 55%, In 44%", "motion": "stretches In–Te"}, {"frequency_cm-1": 148, "symmetry": "E (⊥ c)", "relative_intensity": 8, "raman_active": true, "kinetic_energy": "In 50%, Te 49%", "motion": "stretches In–Te"}, {"frequency_cm-1": 171, "symmetry": "E (⊥ c)", "relative_intensity": 57, "raman_active": true, "kinetic_energy": "In 60%, Te 40%", "motion": "stretches In–Te"}, {"frequency_cm-1": 171, "symmetry": "A2", "relative_intensity": null, "raman_active": false, "kinetic_energy": "Te 54%, In 46%", "motion": "stretches In–Te"}, {"frequency_cm-1": 174, "symmetry": "E (⊥ c)", "relative_intensity": 69, "raman_active": true, "kinetic_energy": "In 54%, Te 45%", "motion": "stretches In–Te"}, {"frequency_cm-1": 177, "symmetry": "B1", "relative_intensity": null, "raman_active": true, "kinetic_energy": "Te 59%, In 41%", "motion": "stretches In–Te"}, {"frequency_cm-1": 179, "symmetry": "B2 (∥ c)", "relative_intensity": 99, "raman_active": true, "kinetic_energy": "In 68%, Te 32%", "motion": "stretches In–Te"}, {"frequency_cm-1": 193, "symmetry": "A1", "relative_intensity": null, "raman_active": true, "kinetic_energy": "In 64%, Te 36%", "motion": "stretches In–Te"}, {"frequency_cm-1": 266, "symmetry": "B2 (∥ c)", "relative_intensity": 64, "raman_active": true, "kinetic_energy": "Al 88%", "motion": "stretches Al–Te"}, {"frequency_cm-1": 312, "symmetry": "E (⊥ c)", "relative_intensity": 100, "raman_active": true, "kinetic_energy": "Al 89%", "motion": "stretches Al–Te"}]}, "ground_state": {"method": "r²SCAN+rVV10", "program": "dft", "energy_above_hull_meV_per_atom": 8, "magnetic_order": "none"}, "notes_on_the_results": {"notes": ["The second strongest line, at 179 cm⁻¹, is 99% as strong as the strongest, so a small error could make them change places.", "The Born charges, as means over directions and each element's atoms, are 0.99 for Ag, 2.80 for In, 2.36 for Al and −1.82 for Te. A line's dipole needn't follow from the mean Born charges, since their principal values run from −2.63 to −0.75 for Te."]}, "run_times": {"this_property": ["r²SCAN+rVV10 finite-difference Γ-point phonons with their ground state (14 atoms, 75 k-points): 6.6 min on 16 vCPUs (Intel Xeon).", "r²SCAN DFPT permittivity and Born charges with their ground state (14 atoms, 75 k-points, 196-point k-mesh for the density and further k-points of its own for the field's response): 2.6 min on 16 vCPUs (AMD EPYC).", "Together these used 2.5 vCPU-hours."]}}